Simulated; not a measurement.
{"material": "amorphous Sb₄₀Se₄₇S₁₃", "nominal_atomic_percent": {"S": 13.0, "Sb": 40.0, "Se": 47.0}, "how_its_cells_were_made": "A learned potential (a NEP) cooled 6 melts of about 100 atoms (starting temperature 1200 K) at 0.7 to 2.1 K/ps, under 0.3 GPa, and another, PET-MAD, annealed them. VASP, in r²SCAN+rVV10 without spin, then relaxed each glass's atoms and volume at 0 K. The melts were cooled under a load, which was chosen to bring six trial glasses near their measured densities. So fast a quench leaves more disorder than a real glass has, and the composition may really crystallise or unmix.", "cell": "Number 4 of 6. One cell's values scatter about the glass's.", "atoms_in_the_cell": {"S": 13, "Sb": 40, "Se": 47}, "structure": {"method": "A learned potential's quench, last relaxed in r²SCAN+rVV10 by our DFT code.", "cubic_cell_side_angstrom": 14.445, "positions_angstrom": {"S": [[8.59, 1.27, 8.64], [10.4, 9.14, 9.46], [4.58, 6.27, 9.22], [11.17, 4.53, 12.32], [8.45, 5.79, 9.48], [14.18, 2.84, 10.09], [11.07, 1.98, 0.85], [0.95, 7.62, 4.37], [2.35, 0.8, 8.29], [9.95, 13.35, 10.88], [0.01, 1.13, 1.56], [3.2, 14.06, 1.01], [10.33, 5.47, 6.31]], "Sb": [[11.9, 4.27, 7.76], [9.53, 1.32, 2.7], [10.33, 1.34, 10.43], [12.99, 7.28, 4.23], [9.92, 8.51, 0.56], [13.25, 6.35, 13.81], [6.19, 5.27, 3.39], [6.87, 9.57, 3.02], [14.41, 0.4, 10.3], [3.57, 4.14, 9.98], [2.58, 9.77, 9.32], [4.15, 0.47, 10.1], [11.43, 12.42, 9.07], [9.76, 4.41, 14.36], [2.69, 6.51, 13.53], [13.57, 13.67, 3.86], [12.93, 2.97, 2.41], [2.23, 2.03, 2.48], [5.87, 8.92, 14.41], [6.7, 12.42, 5.53], [1.27, 14.01, 13.86], [0.9, 9.65, 5.78], [12.06, 12.55, 12.88], [4.61, 7.94, 5.96], [6.37, 7.05, 10.75], [1.71, 10.12, 13.35], [0.32, 3.38, 12.48], [3.13, 12.79, 3.17], [3.04, 13.11, 7.24], [4.95, 2.63, 6.27], [8.1, 0.03, 13.59], [12.73, 8.54, 8.78], [8.77, 7.77, 8.06], [10.35, 6.76, 11.38], [11.02, 10.97, 4.13], [0.86, 3.06, 6.14], [9.54, 0.1, 6.69], [5.14, 11.93, 12.54], [4.45, 3.28, 14.44], [8.95, 3.46, 5.82]], "Se": [[12.64, 9.43, 2.75], [8.75, 12.05, 7.08], [4.3, 7.14, 3.54], [7.4, 0.6, 5.27], [0.92, 8.98, 11.15], [1.12, 11.76, 8.4], [5.61, 0.08, 12.81], [8.04, 10.33, 14.19], [0.91, 11.59, 3.14], [8.56, 2.18, 12.22], [8.86, 7.95, 2.92], [8.51, 6.81, 13.57], [12.2, 1.86, 4.59], [0.72, 7.85, 0.46], [14.02, 5.24, 6.71], [14.16, 11.56, 14.34], [5.15, 12.84, 8.74], [12.49, 6.04, 9.64], [13.21, 11.59, 10.79], [12.24, 8.35, 12.61], [5.91, 5.28, 0.78], [7.78, 12.02, 3.19], [11.56, 12.88, 2.35], [9.02, 3.87, 3.26], [1.47, 7.97, 7.82], [4.95, 3.01, 3.58], [2.13, 4.45, 0.54], [6.88, 9.32, 5.63], [1.18, 5.69, 11.54], [5.58, 2.52, 9.34], [11.42, 6.02, 1.32], [2.6, 12.44, 11.94], [7.32, 1.26, 1.24], [6.83, 9.09, 9.22], [1.06, 4.02, 3.76], [12.6, 0.22, 8.38], [4.63, 11.15, 0.54], [3.05, 4.38, 6.87], [3.46, 10.22, 5.51], [12.87, 0.56, 12.55], [6.7, 4.59, 6.55], [4.89, 4.68, 12.28], [11.94, 8.58, 6.29], [2.35, 1.75, 12.36], [4.64, 8.92, 12.08], [12.59, 12.19, 5.81], [2.42, 0.5, 4.59]]}}, "density": {"method": "The volume that VASP's r²SCAN+rVV10 gave after the learned potential's quench.", "known_error": "It was about 4% under the measured density in 32 chalcogenide glasses and films.", "g_per_cm3": 4.96}, "thermal_conductivity": {"method": "Calculated by the harmonic theory of Allen and Feldman, in r²SCAN+rVV10 without spin, by our plane-wave PAW DFT code. That relaxed the cell's atoms again at its volume, to 0.003 eV/Å, and found its force constants by perturbation theory, at 300 eV and Γ. They were interpolated to 4×4×4 wavevectors, with the long-ranged forces of the Born charges. A mode's diffusivity sums its couplings to the others by the heat flux, and we gave that sum's delta function a Gaussian's standard deviation of 0.35 meV, which is four spacings of the lower half of the modes. The modes have Bose–Einstein statistics, and the structure is frozen at every temperature. Anharmonicity, the long free paths of sound waves, any electrons' heat and a film's interfaces are left out.", "known_error": "It usually reads low, and it failed its check on changes. For about 35 chalcogenide glasses and films at room temperature, it gave a median of about 0.75 of the measured value, and 0.6 to 1.15 for eight in ten. Most bulk selenides read about 0.7, as did Ge₂Sb₂Te₅, the best-measured film, while one laboratory's films and two Te-rich glasses mostly read high. It followed the changes among bulk Ge–Ga–Se glasses, but among like tellurides it did worse than assuming none. Other temperatures are unchecked, and many such glasses soften or crystallise below 600 K.", "at_300_k_w_per_m_k": 0.183, "along_x_y_and_z_at_300_k_w_per_m_k": [0.185, 0.184, 0.181], "by_temperature_w_per_m_k": {"100 K": 0.162, "150 K": 0.174, "200 K": 0.179, "250 K": 0.182, "300 K": 0.183, "400 K": 0.185, "500 K": 0.185, "600 K": 0.186}}, "dielectric_response": {"method": "Perturbation theory in r²SCAN+rVV10 by our DFT code, on one shifted k-point, with the ions' part from the harmonic modes at Γ. One soft mode can dominate that part in a cell.", "known_error": "These weren't checked against measurements, and defect levels in a quenched cell's gap can inflate them. In 99 chalcogenide cells the electronic constant was a median 6% above that of a method in VASP, and the static one 9%. In this cell, the program warned that the k-points may be too few for this response.", "electronic_dielectric_constant": 10.1, "static_dielectric_constant": 30.5, "mean_born_charges_e": {"S": -2.35, "Sb": 3.29, "Se": -2.15}}, "notes_on_the_results": {"remarks": ["1 of the 6 melts showed Bragg peaks at first, and ended amorphous only when cooled again, faster."]}, "run_times": ["r²SCAN+rVV10 relaxation, perturbation theory with a field and Allen–Feldman sums in our DFT code (100 atoms): 1,056 s on 16 vCPUs (AMD EPYC)."]}